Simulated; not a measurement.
{"material": "amorphous GaScO₃ on 4H-SiC", "family": "amorphous insulators on GaN and silicon carbide", "design": {"channel": "4H-SiC", "host": "Ga", "guest": "Sc", "share": 0.5, "nitrogen": 0}, "what": "one cell of amorphous GaScO₃", "formula": "Ga23Sc23O69", "method": "Quenched from the melt with the learned potential PET-MAD, which also gave the vibrations, and relaxed with its cell in r²SCAN (our DFT code). The gap with vibrations is from one snapshot, so its difference from the gap at rest is noisy. A gap is at Γ. It passes over one filled level for every 20 anions, and up to as many empty ones that are spread over fewer than ten atoms. The optical permittivity is from r²SCAN in VASP.", "check_against_measurements": {"summary": "Barriers for holes were compared with 18 photoemission values from three groups, mostly of simple oxides on GaN. A change of insulator within one group's values was 0.63 eV off, against 1.03 eV for predicting no change, but among the metal oxides alone it was hardly better than predicting no change. Barriers for electrons failed the same check (1.6 eV off, no better than no change), and oxynitrides, the interface's own dipole and the other properties are unchecked.", "properties": {"barrier for holes": {"bar": "missed, with an error in a change of 0.63 eV, where 0.5 was allowed and predicting no change gives 1.03", "least_change_taken_as_resolved": "0.65 eV"}}, "failed": {"barrier for electrons": "an error in a change of 1.63 eV, against a bar of 0.50 and 1.60 for predicting no change"}}, "known_limit": "Against 12 measured cases on GaN and SiC, ten of this method's conduction edges were within about 0.8 eV, as often high as low. MgO's was about 3 eV too low, and that of an oxide of Al and Ti 1.5 eV too high. So a change in the barrier for electrons between insulators was no better than predicting none.", "caveats": ["By our own rule, a cell is partly crystallised if its cations' strongest Bragg peak is over half a perfect crystal's. Glassy ones have 0.15 to 0.4 of it, and some lie between.", "The hybrid's gaps of these glasses can miss those of real films by about 2 eV either way. Silica's is 9.9 eV against a measured 8.9 (Afanas'ev and Stesmans, 2000), and MgO's barriers on GaN are 2.3 eV for holes and 0.1 for electrons, against a measured 1.2 and 2.8 (Supardan and colleagues, 2019)."], "quench_ps": 15.0, "partly_crystallised": false, "density_g_cm3": 4.067, "optical_permittivity_zz": 3.578, "gap_ev": {"r2scan": 3.593, "hse06": 4.684, "dielectric_dependent_pbe0": 5.708, "dielectric_dependent_pbe0_with_vibrations": 5.435}, "cations": {"Ga": {"anions_around": 4.174, "median_bond_angstrom": 1.865}, "Sc": {"anions_around": 5.739, "median_bond_angstrom": 2.105}}, "largest_force_left_ev_angstrom": 0.05, "structure_from_learned_potential": {"lattice_angstrom": [[11.537, 0.0, 0.0], [0.0, 11.537, 0.0], [0.0, 0.0, 11.537]], "sites_fractional": [["O", 0.0068, 0.1401, 0.1232], ["Ga", 0.4314, 0.0904, 0.5034], ["O", 0.8394, 0.2352, 0.4998], ["O", 0.1039, 0.6043, 0.3481], ["Ga", 0.7421, 0.2495, 0.6418], ["O", 0.7842, 0.8652, 0.9129], ["Sc", 0.7057, 0.9693, 0.5064], ["Sc", 0.0318, 0.9899, 0.0274], ["Sc", 0.551, 0.7429, 0.1633], ["O", 0.8487, 0.6927, 0.0428], ["O", 0.2974, 0.6932, 0.922], ["Ga", 0.9441, 0.2876, 0.1094], ["O", 0.3391, 0.2164, 0.5349], ["Sc", 0.9097, 0.7336, 0.8739], ["O", 0.2107, 0.4516, 0.9018], ["Sc", 0.899, 0.7845, 0.5943], ["Ga", 0.2202, 0.7322, 0.645], ["Sc", 0.2232, 0.2908, 0.4366], ["O", 0.4197, 0.9265, 0.9597], ["Sc", 0.4786, 0.3735, 0.779], ["O", 0.127, 0.0194, 0.6414], ["O", 0.2329, 0.4551, 0.477], ["O", 0.6209, 0.1716, 0.158], ["O", 0.9407, 0.0498, 0.8936], ["O", 0.4248, 0.0535, 0.6617], ["Sc", 0.0738, 0.5238, 0.5159], ["O", 0.1984, 0.5772, 0.6649], ["O", 0.4065, 0.0779, 0.1814], ["Sc", 0.8889, 0.9254, 0.3365], ["O", 0.7338, 0.9927, 0.3331], ["O", 0.8807, 0.5592, 0.2579], ["Sc", 0.3677, 0.5421, 0.5379], ["O", 0.9615, 0.8652, 0.7477], ["O", 0.2851, 0.4654, 0.1646], ["O", 0.8893, 0.9791, 0.5303], ["O", 0.2006, 0.6678, 0.1204], ["O", 0.2349, 0.8413, 0.758], ["Ga", 0.783, 0.5891, 0.1403], ["Sc", 0.221, 0.3122, 0.1681], ["O", 0.9141, 0.9167, 0.1583], ["O", 0.1441, 0.2239, 0.2981], ["Ga", 0.5596, 0.1026, 0.7268], ["Ga", 0.146, 0.7142, 0.9807], ["O", 0.0973, 0.7815, 0.5529], ["Ga", 0.2257, 0.2943, 0.8885], ["Ga", 0.3651, 0.8192, 0.8513], ["Sc", 0.5972, 0.8732, 0.9206], ["O", 0.2341, 0.8313, 0.3348], ["O", 0.5533, 0.87, 0.5017], ["O", 0.6425, 0.0185, 0.8316], ["O", 0.468, 0.5878, 0.1325], ["Ga", 0.6831, 0.3221, 0.1619], ["O", 0.6648, 0.1069, 0.5999], ["O", 0.6831, 0.6716, 0.242], ["Sc", 0.235, 0.1664, 0.669], ["Ga", 0.6172, 0.4795, 0.5371], ["O", 0.8997, 0.3021, 0.9607], ["O", 0.655, 0.6375, 0.5347], ["O", 0.909, 0.6031, 0.5271], ["O", 0.326, 0.9835, 0.4352], ["Ga", 0.8007, 0.8444, 0.0755], ["Ga", 0.0234, 0.494, 0.2672], ["O", 0.5084, 0.7952, 0.7854], ["Ga", 0.9576, 0.2061, 0.8528], ["Ga", 0.5736, 0.5462, 0.0114], ["O", 0.1954, 0.9948, 0.1561], ["O", 0.3481, 0.3024, 0.2977], ["O", 0.046, 0.8322, 0.9603], ["O", 0.9974, 0.4044, 0.4026], ["Sc", 0.4092, 0.804, 0.4231], ["O", 0.8371, 0.7903, 0.4234], ["Sc", 0.5913, 0.7646, 0.634], ["O", 0.7285, 0.4521, 0.4125], ["Sc", 0.3241, 0.5468, 0.0207], ["Ga", 0.2226, 0.68, 0.2773], ["O", 0.6486, 0.8935, 0.1069], ["Sc", 0.5973, 0.0161, 0.2312], ["O", 0.488, 0.4676, 0.44], ["O", 0.6029, 0.2575, 0.7476], ["O", 0.7027, 0.4659, 0.0698], ["Ga", 0.1124, 0.5142, 0.7898], ["O", 0.6012, 0.7027, 0.9945], ["Ga", 0.0939, 0.0892, 0.2457], ["Ga", 0.1036, 0.939, 0.7853], ["O", 0.7379, 0.4156, 0.6443], ["Ga", 0.4787, 0.2176, 0.2581], ["O", 0.5274, 0.1163, 0.3787], ["Ga", 0.8459, 0.3491, 0.3898], ["O", 0.0048, 0.4551, 0.6857], ["O", 0.1779, 0.0144, 0.9114], ["O", 0.8678, 0.1696, 0.7185], ["O", 0.5474, 0.3652, 0.2255], ["Sc", 0.3088, 0.0505, 0.0217], ["O", 0.0579, 0.3946, 0.1488], ["O", 0.1083, 0.2301, 0.8031], ["Sc", 0.8122, 0.9818, 0.7818], ["O", 0.4677, 0.466, 0.9282], ["O", 0.2692, 0.2245, 0.0244], ["O", 0.3654, 0.6405, 0.3494], ["O", 0.0467, 0.0076, 0.3715], ["Sc", 0.9682, 0.1332, 0.566], ["O", 0.0508, 0.6249, 0.8836], ["O", 0.8298, 0.3085, 0.2261], ["Ga", 0.3238, 0.9598, 0.2633], ["O", 0.1131, 0.2263, 0.5563], ["O", 0.8404, 0.6576, 0.7381], ["Ga", 0.8591, 0.5208, 0.6611], ["O", 0.4906, 0.4893, 0.6572], ["O", 0.3391, 0.2693, 0.779], ["O", 0.3656, 0.7224, 0.5735], ["Sc", 0.4246, 0.477, 0.2772], ["O", 0.4639, 0.8671, 0.26], ["Sc", 0.1547, 0.9274, 0.4809], ["Sc", 0.7771, 0.6269, 0.397], ["O", 0.7369, 0.8617, 0.6534]]}, "structure_after_r2scan": {"lattice_angstrom": [[11.282, -0.037, 0.022], [-0.037, 11.785, -0.108], [0.022, -0.108, 11.49]], "sites_fractional": [["O", 0.004, 0.1383, 0.122], ["Ga", 0.435, 0.0915, 0.5039], ["O", 0.8361, 0.2351, 0.4973], ["O", 0.1079, 0.5986, 0.3527], ["Ga", 0.7401, 0.248, 0.6405], ["O", 0.7867, 0.8673, 0.9138], ["Sc", 0.7041, 0.9654, 0.5078], ["Sc", 0.0337, 0.9893, 0.0274], ["Sc", 0.5497, 0.7438, 0.1627], ["O", 0.8505, 0.6956, 0.0432], ["O", 0.2984, 0.6956, 0.9299], ["Ga", 0.9446, 0.2835, 0.1093], ["O", 0.3455, 0.2177, 0.5354], ["Sc", 0.9089, 0.7344, 0.8725], ["O", 0.2108, 0.4514, 0.8987], ["Sc", 0.8983, 0.7797, 0.5946], ["Ga", 0.2197, 0.7364, 0.6444], ["Sc", 0.2265, 0.29, 0.4389], ["O", 0.4202, 0.9264, 0.9646], ["Sc", 0.4833, 0.3735, 0.7787], ["O", 0.1277, 0.0202, 0.6438], ["O", 0.2347, 0.4517, 0.4833], ["O", 0.6233, 0.1732, 0.1562], ["O", 0.9505, 0.0451, 0.8833], ["O", 0.4196, 0.0561, 0.6632], ["Sc", 0.0733, 0.5196, 0.517], ["O", 0.1973, 0.5847, 0.6643], ["O", 0.4058, 0.0793, 0.1846], ["Sc", 0.8896, 0.9208, 0.3372], ["O", 0.7315, 0.9853, 0.3336], ["O", 0.8844, 0.5596, 0.2562], ["Sc", 0.3677, 0.5453, 0.5411], ["O", 0.9618, 0.86, 0.7468], ["O", 0.2861, 0.4632, 0.1634], ["O", 0.8889, 0.9767, 0.5328], ["O", 0.1906, 0.6591, 0.1235], ["O", 0.2325, 0.8413, 0.7616], ["Ga", 0.7866, 0.591, 0.1387], ["Sc", 0.2244, 0.3103, 0.1695], ["O", 0.9166, 0.9173, 0.1595], ["O", 0.1439, 0.2234, 0.2987], ["Ga", 0.5595, 0.1013, 0.729], ["Ga", 0.143, 0.7153, 0.9858], ["O", 0.0972, 0.7865, 0.552], ["Ga", 0.2271, 0.2965, 0.8895], ["Ga", 0.362, 0.8194, 0.8571], ["Sc", 0.5978, 0.8729, 0.9212], ["O", 0.2287, 0.8325, 0.3342], ["O", 0.5507, 0.8694, 0.5001], ["O", 0.6419, 0.0164, 0.8314], ["O", 0.4687, 0.5886, 0.1304], ["Ga", 0.6841, 0.3239, 0.1527], ["O", 0.6601, 0.1043, 0.5971], ["O", 0.6839, 0.6726, 0.241], ["Sc", 0.2391, 0.1652, 0.6699], ["Ga", 0.6173, 0.4805, 0.537], ["O", 0.8925, 0.2912, 0.9622], ["O", 0.6531, 0.637, 0.5355], ["O", 0.909, 0.6022, 0.5285], ["O", 0.3249, 0.9858, 0.4351], ["Ga", 0.8023, 0.8434, 0.0761], ["Ga", 0.0267, 0.4909, 0.2666], ["O", 0.5066, 0.7952, 0.7872], ["Ga", 0.9562, 0.201, 0.8508], ["Ga", 0.5756, 0.55, 0.0075], ["O", 0.1928, 0.9964, 0.1571], ["O", 0.3508, 0.3054, 0.2991], ["O", 0.047, 0.8336, 0.9617], ["O", 0.998, 0.4032, 0.4014], ["Sc", 0.4057, 0.8057, 0.4199], ["O", 0.8401, 0.7867, 0.4232], ["Sc", 0.5835, 0.7643, 0.6315], ["O", 0.7297, 0.4534, 0.4126], ["Sc", 0.3205, 0.5464, 0.0212], ["Ga", 0.2196, 0.682, 0.2785], ["O", 0.6482, 0.8925, 0.1074], ["Sc", 0.5972, 0.0188, 0.2282], ["O", 0.4872, 0.4732, 0.4378], ["O", 0.6055, 0.2535, 0.7499], ["O", 0.7051, 0.4692, 0.0664], ["Ga", 0.1131, 0.5176, 0.7893], ["O", 0.6014, 0.704, 0.9931], ["Ga", 0.0899, 0.0916, 0.2472], ["Ga", 0.1017, 0.9429, 0.7867], ["O", 0.7354, 0.4139, 0.6444], ["Ga", 0.4829, 0.2204, 0.2598], ["O", 0.5304, 0.1193, 0.3774], ["Ga", 0.8441, 0.3478, 0.3896], ["O", 0.0034, 0.457, 0.6859], ["O", 0.1821, 0.0153, 0.9134], ["O", 0.8658, 0.1671, 0.7159], ["O", 0.5494, 0.3662, 0.2227], ["Sc", 0.3124, 0.0541, 0.0234], ["O", 0.0596, 0.3903, 0.1474], ["O", 0.1096, 0.2289, 0.8037], ["Sc", 0.8135, 0.9776, 0.7782], ["O", 0.468, 0.4673, 0.9261], ["O", 0.2721, 0.226, 0.0233], ["O", 0.3678, 0.6462, 0.3444], ["O", 0.0438, 0.0147, 0.3751], ["Sc", 0.9666, 0.1323, 0.5607], ["O", 0.05, 0.6259, 0.8849], ["O", 0.8292, 0.3096, 0.2253], ["Ga", 0.3215, 0.9613, 0.2636], ["O", 0.115, 0.2217, 0.5565], ["O", 0.835, 0.6574, 0.738], ["Ga", 0.8555, 0.522, 0.662], ["O", 0.4892, 0.487, 0.6576], ["O", 0.3439, 0.2692, 0.781], ["O", 0.3696, 0.7243, 0.5734], ["Sc", 0.4274, 0.4804, 0.2744], ["O", 0.462, 0.8703, 0.2576], ["Sc", 0.1514, 0.931, 0.4835], ["Sc", 0.7776, 0.6257, 0.3958], ["O", 0.7343, 0.8592, 0.653]]}, "run_times": ["r²SCAN and HSE06 on the channel's crystal in our DFT code (8 atoms): 8 s on 16 vCPUs (Intel Xeon).", "melt, quench and vibrations of the glass with PET-MAD, 6 runs (115 atoms): 1,742 to 2,979 s each on 4 vCPUs (AMD EPYC, Intel Xeon).", "r²SCAN relaxation of the glass in our DFT code, 6 runs (115 atoms): 110 to 466 s each on 16 vCPUs (AMD EPYC, Intel Xeon).", "levels of the glass in our DFT code, once with HSE06 and twice with dielectric-dependent PBE0, 6 runs (115 atoms): 327 to 579 s each on 16 vCPUs (AMD EPYC).", "melt and quench of the insulator on the channel with PET-MAD, 10 runs (285 atoms): 1,479 to 2,262 s each on 16 vCPUs (AMD EPYC).", "r²SCAN relaxation of the stack in our DFT code, 10 runs (381 atoms): 180 to 506 s each on 16 vCPUs (AMD EPYC, Intel Xeon)."]}